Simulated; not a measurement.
{"formula": "AgCrO4", "space_group": "Cmcm", "property": "lattice thermal conductivity", "of": {"temperature_K": 300}, "method": {"name": "harmonic phonons by finite displacements in r²SCAN", "program": "Our DFT code for the forces and phonopy 4.13 for the interpolation, with our own scripts for the force constants and sums", "known_error": "In our tests of r²SCAN, 11 of 136 crystals with a measured structure had an imaginary mode, and in 7 crystals whose lowest mode was at 20i to 73i cm⁻¹, VASP's lay within 9 cm⁻¹ of it."}, "notes": ["The electrons are smeared by 0.15 eV, which weakens any anomaly that comes from the Fermi surface.", "The k-points can move a metal's low modes far: in our tests a denser mesh raised one by half in one metal, and made a large imaginary one real in another.", "The spectrum is that of this magnetic state, and weak moments that the real metal lacks could hide an instability.", "Wavevectors q are in the reciprocal axes of the conventional cell. After ≡ comes the shortest equivalent one.", "The remaining notes are on the crystal's structure and ground state.", "Without a U, r²SCAN can turn an insulating oxide or halide with moments into a metal.", "r²SCAN can give a metal moments that are too large, or that the real one lacks, and can choose the wrong order."], "caution": "Some of these results are doubtful; see the notes after them.", "values": {"conductivity_W_per_m_K": null}, "structure": {"cell": {"a": 5.709, "b": 8.33, "c": 7.055}, "sites": [["Ag", "4a", 0, 0, 0], ["Cr", "4c", 0, 0.3509, 0.25], ["O", "8f", 0, 0.2419, 0.0561], ["O", "8g", 0.2381, 0.4646, 0.25]], "relaxed_in": "r²SCAN", "starting_structure": "a calculated one from the Materials Project"}, "ground_state": {"method": "r²SCAN", "program": "our DFT code", "energy_above_hull_meV_per_atom": 53, "magnetic_order": "antiferromagnetic"}, "notes_on_the_results": {"notes": ["No conductivity was calculated, since the Boltzmann equation needs every phonon to be real.", "The imaginary modes weren't calculated again with more k-points, although too few can make one where the bands are steep.", "There are imaginary modes at 5 of the 6 wavevectors that were calculated. The lowest calculated mode is 161i cm⁻¹ at the zone-boundary point q = (1, 0, 0) ≡ (0, 1, 0). It has 77% of its kinetic energy on O and 23% on Cr, and moves the atoms mostly along a. O moves furthest. So in r²SCAN the crystal would distort at 0 K, but that functional can invent such a mode in a magnetic metal. In our test it gave a stable ferromagnet (hcp Co) a mode of about 250i cm⁻¹ in two codes, where PBEsol has a real one at 266 cm⁻¹."]}, "run_times": {"this_property": ["Our DFT code, r²SCAN single point, 55 runs (spin-polarised): from 46 s (24 atoms, 192 k-points) to 4.2 min (48 atoms, 96 k-points) on 16 vCPUs (AMD EPYC), summing to 2.3 h.", "phonopy, phonon spectrum and thermal properties from given force constants (12 atoms): 2 s on 4 vCPUs (AMD EPYC).", "phonopy, phonon density of states from given force constants (12 atoms): 2 s on 4 vCPUs (AMD EPYC).", "Together these used 37 vCPU-hours."]}}